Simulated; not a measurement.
{"formula": "Ca2Pt3O8", "space_group": "R-3m", "property": "infrared spectrum", "method": {"name": "r²SCAN, from the harmonic vibrations at Γ and the Born charges", "program": "dft", "known_error": "In our tests of r²SCAN on 200 measured infrared and Raman lines of 41 crystals, half of the frequencies were within 1.6% and nine in ten within 7%, soft ones worst, but no intensity was compared with a measurement."}, "notes": ["By symmetry, the optical modes are 4A1g + 5Eg, seen in Raman spectra alone; 5A2u + 7Eu, seen in infrared spectra alone; and 2A1u + A2g, seen in neither.", "The lines are at their harmonic, transverse frequencies. Stability away from Γ wasn't calculated. Intensities are areas, averaged over directions and for a mole of the formula as it's written. A relative one has the largest as 100, and is null where symmetry forbids the line. Brackets give the direction of the field that is absorbed. Only the main shares of the kinetic energy are given. A line with no motion named may still stretch bonds.", "The values leave out spin–orbit coupling.", "The remaining notes are on the crystal's structure and ground state.", "In our tests on compounds of Rh, Ir, Pd, Pt or Au with oxygen or a halogen, the gap in r²SCAN was typically 30 to 50% narrower than HSE06's, which may itself be too wide."], "caution": "The crystal's structure or ground state is in some doubt; see the notes after the results.", "values": {"infrared_active_lines": 12, "strongest_line_cm-1": 537, "its_intensity_km_per_mol": 3312, "total_intensity_km_per_mol": 7039, "highest_polar_longitudinal_frequency_cm-1": 661, "lines": [{"frequency_cm-1": 131, "symmetry": "A1u", "relative_intensity": null, "raman_active": false, "kinetic_energy": "Pt 88%"}, {"frequency_cm-1": 154, "symmetry": "Eu (⊥ c)", "relative_intensity": 0, "raman_active": false, "kinetic_energy": "Pt 86%"}, {"frequency_cm-1": 194, "symmetry": "Eu (⊥ c)", "relative_intensity": 3, "raman_active": false, "kinetic_energy": "Ca 60%, Pt 33%"}, {"frequency_cm-1": 207, "symmetry": "A1g", "relative_intensity": null, "raman_active": true, "kinetic_energy": "Ca 94%"}, {"frequency_cm-1": 234, "symmetry": "A2u (∥ c)", "relative_intensity": 14, "raman_active": false, "kinetic_energy": "Ca 75%, Pt 23%"}, {"frequency_cm-1": 253, "symmetry": "Eu (⊥ c)", "relative_intensity": 5, "raman_active": false, "kinetic_energy": "Pt 80%, Ca 19%"}, {"frequency_cm-1": 253, "symmetry": "Eg", "relative_intensity": null, "raman_active": true, "kinetic_energy": "Ca 98%"}, {"frequency_cm-1": 271, "symmetry": "Eg", "relative_intensity": null, "raman_active": true, "kinetic_energy": "O 100%"}, {"frequency_cm-1": 302, "symmetry": "A2u (∥ c)", "relative_intensity": 2, "raman_active": false, "kinetic_energy": "Pt 81%"}, {"frequency_cm-1": 390, "symmetry": "Eu (⊥ c)", "relative_intensity": 3, "raman_active": false, "kinetic_energy": "O 93%"}, {"frequency_cm-1": 391, "symmetry": "A1g", "relative_intensity": null, "raman_active": true, "kinetic_energy": "O 94%"}, {"frequency_cm-1": 438, "symmetry": "A2u (∥ c)", "relative_intensity": 6, "raman_active": false, "kinetic_energy": "O 90%"}, {"frequency_cm-1": 469, "symmetry": "A1g", "relative_intensity": null, "raman_active": true, "kinetic_energy": "O 100%", "motion": "stretches Pt–O"}, {"frequency_cm-1": 493, "symmetry": "A1u", "relative_intensity": null, "raman_active": false, "kinetic_energy": "O 88%", "motion": "stretches Pt–O"}, {"frequency_cm-1": 503, "symmetry": "Eu (⊥ c)", "relative_intensity": 39, "raman_active": false, "kinetic_energy": "O 91%", "motion": "stretches Pt–O"}, {"frequency_cm-1": 528, "symmetry": "Eg", "relative_intensity": null, "raman_active": true, "kinetic_energy": "O 100%", "motion": "stretches Pt–O"}, {"frequency_cm-1": 537, "symmetry": "Eu (⊥ c)", "relative_intensity": 100, "raman_active": false, "kinetic_energy": "O 89%", "motion": "stretches Pt–O"}, {"frequency_cm-1": 546, "symmetry": "A2g", "relative_intensity": null, "raman_active": false, "kinetic_energy": "O 100%", "motion": "stretches Pt–O"}, {"frequency_cm-1": 558, "symmetry": "Eg", "relative_intensity": null, "raman_active": true, "kinetic_energy": "O 100%", "motion": "stretches Pt–O"}, {"frequency_cm-1": 578, "symmetry": "A2u (∥ c)", "relative_intensity": 2, "raman_active": false, "kinetic_energy": "O 93%", "motion": "stretches Pt–O"}, {"frequency_cm-1": 589, "symmetry": "Eu (⊥ c)", "relative_intensity": 14, "raman_active": false, "kinetic_energy": "O 92%", "motion": "stretches Pt–O"}, {"frequency_cm-1": 594, "symmetry": "Eg", "relative_intensity": null, "raman_active": true, "kinetic_energy": "O 98%", "motion": "stretches Pt–O"}, {"frequency_cm-1": 596, "symmetry": "A2u (∥ c)", "relative_intensity": 24, "raman_active": false, "kinetic_energy": "O 95%", "motion": "stretches Pt–O"}, {"frequency_cm-1": 623, "symmetry": "A1g", "relative_intensity": null, "raman_active": true, "kinetic_energy": "O 99%", "motion": "stretches Pt–O"}]}, "structure": {"cell": {"a": 6.223, "c": 15.366}, "sites": [["Ca", "6c", 0, 0, 0.3548], ["Pt", "9d", 0.5, 0, 0.5], ["O", "6c", 0, 0, 0.1045], ["O", "18h", 0.149, 0.851, 0.2377]], "relaxed_in": "r²SCAN", "starting_structure": "a measured one from the Crystallography Open Database"}, "ground_state": {"method": "r²SCAN", "program": "dft", "energy_above_hull_meV_per_atom": 0, "magnetic_order": "none"}, "notes_on_the_results": {"notes": ["The Born charges, as means over directions and each element's atoms, are 2.54 for Ca, 3.04 for Pt and −1.78 for O.", "The remaining notes are on the crystal's structure and ground state.", "Learned potentials relaxed some other structures of this formula and put them higher, and DFT didn't calculate them, so one may still be lower."]}, "run_times": {"this_property": ["r²SCAN DFPT Γ-point phonons, permittivity and Born charges with their ground state (13 atoms, 108 k-points, 108-point k-mesh for the density and further k-points of its own for the field's response): 32 s on 16 vCPUs (AMD EPYC)."]}}